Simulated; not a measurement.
{"formula": "RbPbCl3", "space_group": "Pm-3m", "property": "Seebeck coefficient against doping and temperature", "of": {"carriers": "holes"}, "method": {"name": "Boltzmann equation at a constant relaxation time, on r²SCAN's bands with spin–orbit coupling and without rVV10", "program": "The DFT code and BoltzTraP2 26.3.1", "known_error": "In our only tests with gaps over 1 eV in r²SCAN, on three oxides and TiCoSb, whose gaps reach 2.2 eV, it fell short of all 14 measured coefficients, typically by a third."}, "notes": ["BoltzTraP2 interpolated the bands from 43 k-points that symmetry leaves distinct, and misses further points near the edges by about 1 meV.", "Each mass is that of one parabolic band with as many holes and the same conductivity or Seebeck coefficient.", "While one sign of carrier conducts, the coefficient depends on how the relaxation time changes with energy, and not on its length. The second set of values has scattering in proportion to the density of states, which in doped crystals missed measurements by more, nearly always falling short, and sometimes had the wrong sign.", "Doping only moves the Fermi level in the static crystal's bands, which is crude at 10²¹ per cm³. Phonon drag and polarons are left out, and whether the crystal can be so doped or so heated isn't calculated.", "The remaining notes are on the crystal's structure and ground state.", "Without spin–orbit coupling, the gap in r²SCAN+rVV10 of a halide of Tl or Pb is typically about 10% too narrow.", "With spin–orbit coupling a gap in r²SCAN+rVV10 is usually too narrow, so it needn't be nearer the real one than the gap without."], "caution": "Some of these results are doubtful; see the notes after them.", "structure": {"cell": {"a": 5.612}, "sites": [["Rb", "1a", 0, 0, 0], ["Pb", "1b", 0.5, 0.5, 0.5], ["Cl", "3c", 0, 0.5, 0.5]], "relaxed_in": "r²SCAN+rVV10", "starting_structure": "a calculated one from the Materials Cloud three-dimensional crystals database, as copied in the data set Massive Atomic Diversity"}, "values": {"net_doping_per_cm3": [1e+18, 1e+19, 1e+20, 1e+21], "seebeck_coefficient_microvolt_per_K": {"300 K": [266, 103, 31, null], "600 K": [360, 177, 62, null], "900 K": [420, 231, 94, null]}, "seebeck_coefficient_with_scattering_by_density_of_states_microvolt_per_K": {"300 K": [214, 62, 6, null], "600 K": [299, 120, 15, null], "900 K": [352, 164, 29, null]}, "conductivity_over_relaxation_time_1e18_per_ohm_m_s": {"300 K": [0.16, 1.4, 10, null], "600 K": [0.14, 1.3, 9.7, null], "900 K": [0.13, 1.2, 9.4, null]}, "undoped_seebeck_coefficient_microvolt_per_K": {"600 K": 72, "900 K": 52}, "undoped_seebeck_coefficient_with_scattering_by_density_of_states_microvolt_per_K": {"600 K": 172, "900 K": 126}, "undoped_conductivity_over_relaxation_time_1e18_per_ohm_m_s": {"600 K": 6.1e-05, "900 K": 0.0033}, "undoped_carriers_of_each_sign_per_cm3": {"600 K": 230000000000000.0, "900 K": 1.4e+16}, "fermi_level_below_the_valence_band_top_eV": {"300 K": [-0.01, 0.09, 0.35, null], "600 K": [-0.09, 0.06, 0.34, null], "900 K": [-0.19, 0.01, 0.32, null]}, "conductivity_mass_in_electron_masses": {"300 K": [0.18, 0.2, 0.28, null], "600 K": [0.2, 0.21, 0.29, null], "900 K": [0.22, 0.23, 0.3, null]}, "seebeck_mass_in_electron_masses": {"300 K": [0.17, 0.17, 0.22, null], "600 K": [0.18, 0.18, 0.23, null], "900 K": [0.19, 0.19, 0.24, null]}, "highest_power_factor_over_relaxation_time_1e10_W_per_m_K2_s": {"300 K": 1.6, "600 K": 4.4, "900 K": 9.1}, "doping_at_that_power_factor_per_cm3": {"300 K": 6e+18, "600 K": 2e+19, "900 K": 2e+20}, "seebeck_coefficient_at_that_power_factor_microvolt_per_K": {"300 K": 135, "600 K": 134, "900 K": 72}, "with_a_coefficient_of_at_least_100_microvolt_per_K": {"highest_power_factor_over_relaxation_time_1e10_W_per_m_K2_s": {"900 K": 8.3}, "doping_at_that_power_factor_per_cm3": {"900 K": 8e+19}, "seebeck_coefficient_at_that_power_factor_microvolt_per_K": {"900 K": 102}}, "gap_of_these_bands_eV": 1.05}, "ground_state": {"method": "r²SCAN+rVV10", "program": "dft", "energy_above_hull_meV_per_atom": 91, "magnetic_order": "none"}, "notes_on_the_results": {"notes": ["The bands have a gap of 1.05 eV, against a gap of 2.35 eV without spin–orbit coupling.", "Within 0.3 eV of their top, the valence bands have maxima at R (one valley). Valleys with a barrier of under 15 meV between them count as one.", "The undoped values hang on the gap, and the coefficient above all on the assumption that electrons and holes have the same relaxation time. At 600 and 900 K they hold only for a perfect crystal, since a real one's defects can outnumber so few carriers. At 300 K the gap is too wide for the sums to give them.", "A null Seebeck coefficient at one doping is where the Fermi level would lie over 0.5 eV beyond the gap, which wasn't calculated.", "The highest power factor is sought among the dopings of 10¹⁷ to 10²¹ per cm³ that give the coefficient the carriers' own sign, and leave the Fermi level within 0.5 eV of the gap. At 900 K it is still rising at one of those limits. At 900 K its coefficient is under 100 μV/K in size, so the carriers' own conduction of heat would leave a poor thermoelectric.", "The remaining notes are on the crystal's structure and ground state.", "Another structure of this formula, one built by analogy with a form of RbPbI₃, in space group Pnma, lies 72 meV per atom below the crystal."]}, "run_times": {"this_property": ["r²SCAN single point, 2 runs (5 atoms): 7 s (54 k-points) and 8 s (256 k-points) on 4 vCPUs (AMD EPYC).", "r²SCAN single point with band energies, 2 runs (5 atoms, 54 k-points): 7 s (bands at 11 k-points) and 9 s (bands at 36 k-points) on 4 vCPUs (AMD EPYC).", "r²SCAN+SOC single point with band energies, 4 runs (5 atoms, 54 k-points): from 8 s (bands at 2 k-points) to 19 s (bands at 31 k-points) on 4 vCPUs (Intel Xeon), summing to 58 s.", "BoltzTraP2, band interpolation and Boltzmann transport (5 atoms, 2 bands, 43 irreducible k-points): 4 s on 4 vCPUs (Intel Xeon).", "BoltzTraP2, band interpolation and search for valleys (5 atoms, 2 bands, 43 irreducible k-points): 4 s on 4 vCPUs (Intel Xeon).", "Together these used 6.5 vCPU-minutes."]}}